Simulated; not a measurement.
{"formula": "Cu(HSeO3)2·2H2O", "space_group": "P2_1/c", "property": "relaxed structure and formation energy", "method": {"name": "r²SCAN+rVV10", "program": "dft", "known_error": "On layered crystals in our tests, it missed measured formation enthalpies by 0.08 eV per atom and volumes by 1.9% on average. Its competing phases and elements may have used one too. Put on one zero, their energies agreed within 0.13 meV per atom in nine of ten, but about one magnetic run in fifty ended in another state."}, "notes": ["A learned potential took the relaxation's first steps, and DFT finished it. No distortion of lower symmetry was looked for, except any that an order of spins or orbitals brings, so the crystal may be unstable against one.", "The hull is built from a list of measured and predicted phases of these elements, in the same method. Most of those were relaxed by a learned potential and then loosely by DFT, which in a few left the potential's cell as it was.", "In our tests the cohesive energies of 22 transition metals missed by 0.4 eV per atom on average, and a compound carries its elements' errors in proportion.", "The formation energy leaves out zero-point energy, which matters with so much hydrogen.", "A label such as H1 counts that element's sites, in the structure's order.", "The formation energy is relative to fcc Cu, H₂ molecules, trigonal Se and O₂ molecules.", "Our list of phases has no other structure of this formula, so none was compared.", "r²SCAN binds monovalent Cu in oxides too weakly against divalent Cu and the metal, by about 0.1 eV for each Cu atom in our test against measurement. So it makes Cu₂O unstable against CuO and Cu, though the real one is stable.", "Without a U, the gap in r²SCAN+rVV10 of a compound with moments on an open d shell can be several times too narrow.", "r²SCAN+rVV10 can choose the wrong magnetic order, or give one to a crystal that really has none."], "values": {"formation_energy_eV_per_atom": -0.954, "energy_above_hull_meV_per_atom": 0, "cohesive_energy_eV_per_atom": 3.68, "band_gap_eV": 1.9, "gap_is_direct": false, "least_direct_gap_eV": 1.94, "density_g_per_cm3": 3.46, "volume_Å3_per_atom": 10.04, "magnetic_order": "antiferromagnetic", "kind_of_order_is_decided_in_this_method": true, "net_moment_μB_per_formula_unit": 0.0, "dimensions_of_bonding": 2, "is_polar": false, "nearest_neighbours_Å": {"H–O": 0.98, "Se–O": 1.69, "Cu–O": 1.93}, "neighbours": {"Cu": "6 O (2 at 1.93, 2 at 1.99 and 2 at 2.54 Å)", "H1 and H2": "1 O at 0.98 Å, facing 1 O at 1.83 to 1.97 Å (O–H···O 166 to 171°)", "H3": "1 O at 1.01 Å, facing 1 O at 1.60 Å (O–H···O 175°)", "Se": "3 O (2 at 1.69 and 1 at 1.79 Å) [SeO₃ trigonal pyramid]", "O1 and O2": "1 Se at 1.69 Å and 1 Cu at 1.93 to 1.99 Å (Se–O–Cu 115 to 118°)", "O3": "2 H at 0.98 Å (106° apart) and 1 Cu at 2.54 Å", "O4": "1 H at 1.01 Å and 1 Se at 1.79 Å"}, "lowest_mixture_of_other_formulas": [{"formula": "Cu(HSeO3)2", "space_group": "P2_1/c", "share_of_atoms": 0.647, "formation_energy_eV_per_atom": -0.892, "structure_is_from": "the Materials Project"}, {"formula": "H2O", "space_group": "R-3", "share_of_atoms": 0.353, "formation_energy_eV_per_atom": -1.067, "structure_is_from": "the Materials Project"}], "energy_above_that_mixture_meV_per_atom": -1}, "structure": {"cell": {"a": 6.176, "b": 6.095, "c": 9.068, "beta": 91.03}, "sites": [["Cu", "2a", 0, 0, 0], ["H", "4e", 0.2288, 0.0397, 0.4651], ["H", "4e", 0.3533, 0.199, 0.5719], ["H", "4e", 0.4109, 0.2309, 0.8375], ["Se", "4e", 0.2389, 0.7263, 0.2413], ["O", "4e", 0.1045, 0.5399, 0.6996], ["O", "4e", 0.208, 0.7215, 0.4264], ["O", "4e", 0.2753, 0.1917, 0.477], ["O", "4e", 0.5085, 0.668, 0.7488]], "relaxed_in": "r²SCAN+rVV10", "before_relaxation": {"source": "a calculated one from the Materials Project", "space_group": "P2_1/c", "cell": {"a": 6.406, "b": 6.334, "c": 9.189, "beta": 91.26}, "sites": [["Cu", "2a", 0, 0, 0], ["H", "4e", 0.2265, 0.0676, 0.4586], ["H", "4e", 0.3582, 0.2086, 0.569], ["H", "4e", 0.4299, 0.2184, 0.8394], ["Se", "4e", 0.2321, 0.7269, 0.2431], ["O", "4e", 0.0954, 0.5469, 0.7008], ["O", "4e", 0.2013, 0.721, 0.4282], ["O", "4e", 0.2828, 0.2108, 0.4743], ["O", "4e", 0.4954, 0.6657, 0.7509]]}}, "notes_on_the_results": {"notes": ["Through its 6 O, Cu shares corners with 4 Se. Through its 3 O, Se shares corners with 2 Cu.", "The strongest bonds, judged by their lengths, form layers and separate H₂O groups, and the shortest contact between those is H–O at 1.60 Å. Between atoms other than H it is Cu–O at 2.54 Å.", "The relaxed crystal is itself among the listed phases, one from the Materials Project, and the Materials Project or the COD lists a sample in its space group.", "The band gap is indirect, from Γ to a point near k = (0.22, 0.21, −0.49). The least direct gap lies at the zone-boundary point k = (0.5, 0, −0.5). Here k is in the reciprocal axes of the conventional cell."]}, "run_times": {"relaxation_and_ground_state": ["The learned potential PET-MAD, first guess at the structure, which DFT may not use (34 atoms): 18 s on 4 vCPUs (AMD EPYC).", "r²SCAN+rVV10 single point, 12 runs (spin-polarised): from 8 s (34 atoms, 24 k-points, light settings) to 22 s (68 atoms, 18 k-points, light settings) on 16 vCPUs (AMD EPYC), summing to 2.8 min.", "r²SCAN+rVV10 single point (34 atoms, 24 k-points, light settings): 14 s on 4 vCPUs (AMD EPYC).", "r²SCAN+rVV10 relaxation, 3 runs (34 atoms, spin-polarised): from 31 s (120 k-points, 2 steps) to 38 s (120 k-points, 3 steps) on 16 vCPUs (AMD EPYC), summing to 1.7 min.", "r²SCAN+rVV10 single point with band energies, 2 runs (34 atoms, 120 k-points, spin-polarised): 42 s (bands at 66 k-points) and 57 s (bands at 126 k-points) on 16 vCPUs (AMD EPYC).", "Together these used 1.7 vCPU-hours."]}}